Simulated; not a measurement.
{"formula": "Cu2ZnSiTe4", "space_group": "I-42m", "property": "core-level shift in X-ray photoemission", "of": {"line": "Zn 2p", "reference": "zinc, in space group 194"}, "method": {"name": "r²SCAN without spin–orbit coupling, with a core electron taken out of one atom in a supercell of 64 atoms, and the valence electrons relaxed (ΔSCF). Our own script subtracts the reference crystal's result", "program": "VASP 6.6.1, with our DFT code and pydefect 0.10.1 for a charged supercell's images", "known_error": "In our tests on 31 lines of mostly covalent crystals with a gap and no oxygen or halogen, it missed the measured shifts by 0.3 eV on average, usually too high, and by about 0.9 in diamond, AlN and ZnS, while in ionic oxides most shifts were about 1 eV too high."}, "notes": ["The hole leaves the supercell charged. The screening part includes a correction of +0.16 eV for its periodic images, with the electrons' permittivity of 10.8 to 11.7 that our DFT code gives in r²SCAN.", "Counted from the valence band's top, as the known error's measurements of such crystals are too, a shift tells as much of that top as of the atom's charge. Counted from the Fermi level, as most spectra are, the line would lie higher by up to that top's real distance from the conduction band. The top is r²SCAN's, whose error differs between kinds of state, so a small shift between two crystals with unlike tops may be the functional's.", "If the valence band's top is mainly of the p states of Te, spin–orbit coupling would raise it, and the shift with it, by tenths of an eV.", "A positive shift is a higher binding energy than the reference's. The initial-state part is from the level's depth in the ground state, and the screening part is positive where the hole is screened less well than in the reference. Satellites, vibrations and surfaces are left out.", "The level's depth is from the crystal's own cell, and the screening part from two runs of the supercell with the same settings, with the hole and without. There the hole's atom is a species of its own, and the others may have softer PAW files.", "The reference was calculated at its measured structure.", "The remaining notes are on the crystal's structure and ground state.", "r²SCAN+rVV10 puts Cu's and Ag's filled d levels too high, so such a compound's gap is typically 0.6 to 1.1 eV too narrow, and can close.", "With spin–orbit coupling a gap in r²SCAN+rVV10 is usually too narrow, so it needn't be nearer the real one than the gap without."], "structure": {"cell": {"a": 5.947, "c": 11.842}, "sites": [["Cu", "4d", 0, 0.5, 0.25], ["Zn", "2a", 0, 0, 0], ["Si", "2b", 0, 0, 0.5], ["Te", "8i", 0.2422, 0.2422, 0.3703]], "relaxed_in": "r²SCAN+rVV10", "starting_structure": "a calculated one from the Materials Project"}, "values": {"binding_energy_from_the_valence_band_top_eV": 1022.25, "binding_energy_shift_eV": 0.45, "initial_state_part_eV": -0.3, "screening_part_eV": 0.74, "counted_from": "the valence band's top", "reference_counted_from": "the Fermi level"}, "ground_state": {"method": "r²SCAN+rVV10", "program": "our DFT code", "energy_above_hull_meV_per_atom": 11, "magnetic_order": "none"}, "run_times": {"this_property": ["Our DFT code, r²SCAN DFPT permittivity and Born charges with their ground state (8 atoms, 147 k-points, 147-point k-mesh for the density and further k-points of its own for the field's response): 35 s on 16 vCPUs (AMD EPYC).", "pydefect, image-charge correction: 2 s on 4 vCPUs (AMD EPYC).", "Its runs, timed or not, include those on its reference."]}}